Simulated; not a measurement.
{"formula": "AuSn", "space_group": "P6_3/mmc", "property": "relaxed structure and ground state", "method": {"name": "PBE0", "program": "dft", "in_general": "The crystal is relaxed with density functional theory in a plane-wave PAW code, using PBE0, a hybrid functional with a quarter of exact exchange, with spin. DFT starts from a learned potential's guess (PET-MAD or PET-OMat) where that lies near the starting structure, and from the starting structure too where the guess goes far. A few collinear magnetic orders are tried wherever a moment survives, and the relaxation keeps the starting symmetry unless such an order lowers it. All this is at 0 K, for perfectly ordered crystals, without zero-point energy, spin–orbit coupling, a Hubbard U or long-range dispersion forces. Here r²SCAN relaxes each crystal first and searches its magnetic orders. PBE0 then relaxes it again on a coarser k-mesh, and its energy is corrected to the usual mesh by the change that r²SCAN shows between the two. In HSE06, where we tested it, that leaves an error of about 2 meV per atom in an insulator, and up to 20 in a metal. Where both functionals give a crystal no moments and a gap of over 0.15 eV, and r²SCAN shows that the coarser mesh displaces its structure, that is corrected in the same way."}, "notes": ["PBE0 began from r²SCAN's result, and ran on a coarser k-mesh. Its energy is corrected to the usual mesh by the change that r²SCAN shows between the two, which in a metal leaves it uncertain by 5 to 20 meV per atom."], "values": {"volume_Å3_per_atom": 23.14, "density_g_per_cm3": 11.33, "formation_energy_eV_per_atom": -0.11, "band_gap_eV": 0.0, "magnetic_order": "none"}, "structure": {"cell": {"a": 4.368, "c": 5.6}, "sites": [["Au", "2a", 0, 0, 0], ["Sn", "2c", "1/3", "2/3", 0.25]], "relaxed_in": "PBE0", "starting_structure": "a measured one from the Crystallography Open Database", "before_relaxation": {"space_group": "P6_3/mmc", "cell": {"a": 4.323, "c": 5.523}, "sites": [["Au", "2a", 0, 0, 0], ["Sn", "2c", "1/3", "2/3", 0.25]]}}, "measured": ["Measured at an unlisted temperature: a = 4.323 Å and c = 5.523 Å (Zeitschrift für Physikalische Chemie, Abteilung B: Chemie der Elementarprozesse, Aufbau der Materie 14, 91, 1931; COD 1510301). Cells that old were often given in kX units, and so may be 0.2% too short. The relaxed volume is 3.5% larger."], "notes_on_the_results": {"notes": ["Relaxed AuSn: space group P6_3/mmc, 4 atoms in the primitive cell, 23.14 Å³ per atom, 11.33 g/cm³", "Neighbours: Au has 2 Au at 2.80 Å and 6 Sn at 2.88 Å. Sn has 6 Au at 2.88 Å. The shortest Sn–Sn distance is 3.77 Å.", "Formation energy: −0.110 eV per atom, from fcc Au (space group Fm-3m) and grey Sn (space group Fd-3m).", "Magnetism: no moments. No lower state with moments came from a search in r²SCAN.", "r²SCAN had relaxed the crystal to 23.00 Å³ per atom.", "Band gap (PBE0): none, so it is a metal."]}, "run_times": {"this_calculation": ["r²SCAN single point, 6 runs (4 atoms): from 4 s (448 k-points, spin-polarised, light settings) to 12 s (2,700 k-points) on 4 vCPUs, summing to 45 s.", "r²SCAN relaxation (4 atoms, 567 k-points, 4 steps): 7 s on 16 vCPUs (AMD EPYC).", "r²SCAN relaxation (4 atoms, 2,700 k-points, 5 steps): 27 s on 4 vCPUs (Intel Xeon 6975P-C).", "PBE0 relaxation (4 atoms, 294 k-points, 4 steps): 2.6 min on 16 vCPUs (AMD EPYC).", "Together these used 48 vCPU-minutes."]}}